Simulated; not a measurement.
{"formula": "LaCuOSe", "space_group": "P4/nmm", "property": "elastic stiffness", "method": {"name": "r²SCAN, from the stresses under strains of about 1% with the atoms relaxed, at 0 K", "program": "dft", "known_error": "In our tests of r²SCAN on semiconductors and insulators without moments, the bulk modulus was typically 6% from the measured one (167 crystals), and the shear modulus 4%, mostly too high (57)."}, "notes": ["The constants are the independent ones, in Voigt's notation, with x along a and y in the plane of a and b.", "The first three moduli are a polycrystal's, as Hill's means of Reuss's and Voigt's bounds, and they give the sound speeds and the Debye temperature. The hydrostatic bulk modulus is a single crystal's, in the limit of zero pressure. The minimum conductivity is Cahill's estimate of what vibrations alone would carry in the same solid fully disordered, at high temperature, and isn't the crystal's.", "An elastically stable crystal can still have unstable vibrations.", "The remaining notes are on the crystal's structure and ground state.", "r²SCAN puts Cu's and Ag's filled d levels too high, so such a compound's gap is typically 0.6 to 1.1 eV too narrow, and can close."], "values": {"bulk_modulus_GPa": 82.6, "shear_modulus_GPa": 33.4, "young_modulus_GPa": 88.2, "poisson_ratio": 0.32, "elastically_stable": true, "elastic_constants_GPa": {"C11": 170, "C12": 46.4, "C13": 57.1, "C33": 100, "C44": 22.1, "C66": 43.2}, "density_g_per_cm3": 6.81, "hydrostatic_bulk_modulus_GPa": 80.5, "bulk_modulus_bounds_GPa": [80.5, 84.6], "shear_modulus_bounds_GPa": [30.6, 36.1], "universal_anisotropy_index": 0.95, "bulk_over_shear_modulus": 2.47, "young_moduli_along_x_y_z_GPa": [136, 136, 70.3], "linear_compressibilities_along_x_y_z_per_TPa": [2.85, 2.85, 6.72], "longitudinal_sound_speed_km_per_s": 4.32, "transverse_sound_speed_km_per_s": 2.21, "mean_sound_speed_km_per_s": 2.48, "debye_temperature_K": 281, "minimum_lattice_thermal_conductivity_W_per_m_K": 0.71}, "structure": {"origin_choice": 2, "cell": {"a": 4.057, "c": 8.815}, "sites": [["La", "2c", 0.25, 0.25, 0.3596], ["Cu", "2a", 0.75, 0.25, 0], ["O", "2b", 0.75, 0.25, 0.5], ["Se", "2c", 0.25, 0.25, 0.8331]], "relaxed_in": "r²SCAN", "starting_structure": "a measured one from the Crystallography Open Database"}, "ground_state": {"method": "r²SCAN", "program": "dft", "energy_above_hull_meV_per_atom": 0, "magnetic_order": "none"}, "run_times": {"this_property": ["r²SCAN relaxation in a fixed cell for the elastic constants, 2 runs (8 atoms, 128 k-points, 5 steps): 13 to 14 s each on 16 vCPUs (AMD EPYC).", "r²SCAN relaxation in a fixed cell for the elastic constants, 3 runs (8 atoms, 128 k-points): from 13 s (2 steps) to 20 s (3 steps) on 4 vCPUs (AMD EPYC), summing to 53 s.", "Together these used 11 vCPU-minutes."]}}